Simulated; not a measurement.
{"formula": "VCrIrSi", "space_group": "F-43m", "property": "plasma frequency and Fermi velocity", "method": {"name": "r²SCAN", "program": "The DFT code and BoltzTraP2 26.3.1", "known_error": "In our tests on 28 metals, its plasma frequencies missed the measured ones by 13% in the median and were mostly too high, most of all in the magnets Fe and FeSn, at 1.7 and 2.6 times the measured."}, "notes": ["BoltzTraP2 interpolated the bands from 2168 irreducible k-points. The sums over the Fermi surface are at 300 K, without spin–orbit coupling. The plasma frequency is Drude's, unscreened. All electrons are taken to have one mean free path λ, which isn't calculated. Correlations that make electrons heavier are left out.", "The remaining notes are on the crystal's structure and ground state.", "r²SCAN puts the magnetic metals Cr, Fe and Co too low in energy beside many of their compounds, so one that has been made can seem unstable, most of all where that element is among its competing phases."], "values": {"plasma_frequency_eV": 2.21, "rms_fermi_velocity_1e5_m_per_s": 2.93, "resistivity_times_mean_free_path_1e-16_ohm_m2": 32.6}, "structure": {"cell": {"a": 5.84}, "sites": [["V", "4a", 0, 0, 0], ["Cr", "4c", 0.25, 0.25, 0.25], ["Ir", "4d", 0.75, 0.75, 0.75], ["Si", "4b", 0.5, 0.5, 0.5]], "relaxed_in": "r²SCAN", "starting_structure": "a calculated one from the Open Quantum Materials Database"}, "ground_state": {"method": "r²SCAN", "program": "dft", "energy_above_hull_meV_per_atom": 126, "magnetic_order": "none"}, "notes_on_the_results": {"notes": ["On their own k-mesh, these sums have 0.27 states per eV and atom at the Fermi level."]}, "run_times": {"this_property": ["r²SCAN single point with band energies, 8 runs (4 atoms, 1,024 k-points): from 7 s (bands at 145 k-points) to 24 s (bands at 816 k-points) on 4 vCPUs (AMD EPYC), summing to 1.8 min.", "r²SCAN single point with band energies (4 atoms, 1,024 k-points, bands at 2,168 k-points): 13 s on 16 vCPUs (AMD EPYC).", "BoltzTraP2, band interpolation and Boltzmann transport, 5 runs (4 atoms, 4 bands): from 5 s (56 irreducible k-points) to 71 s (2,168 irreducible k-points) on 4 vCPUs (AMD EPYC), summing to 1.7 min.", "Together these used 17 vCPU-minutes."]}}